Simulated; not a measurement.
{"formula": "BaSr7Nb8O24", "space_group": "Pm-3m", "property": "relaxed structure and formation energy", "method": {"name": "r²SCAN", "program": "dft", "known_error": "On oxides and halides in our tests, it missed measured formation enthalpies by 0.07 eV per atom and volumes by 1% on average. Its competing phases and elements may have used any of our builds. Put on one zero, their energies agreed within 0.13 meV per atom in nine of ten, but about one magnetic run in fifty ended in another state."}, "notes": ["A learned potential took the relaxation's first steps, and DFT finished it. No distortion of lower symmetry was looked for, except any that an order of spins or orbitals brings, so the crystal may be unstable against one.", "The hull is built from a list of measured and predicted phases of these elements, in the same method. Most of those were relaxed by a learned potential and then loosely by DFT, which in a few left the potential's cell as it was.", "In our tests the cohesive energies of 22 transition metals missed by 0.4 eV per atom on average, and a compound carries its elements' errors in proportion.", "The states at the Fermi level are averaged over about 0.1 eV.", "A label such as Sr1 counts that element's sites, in the structure's order.", "The formation energy is relative to bcc Ba, fcc Sr (ferromagnetic in r²SCAN, unlike the real metal; the moments lower that metal by about 8 meV per Sr atom), bcc Nb and O₂ molecules.", "Our list of phases has no other structure of this formula, so none was compared."], "structure": {"cell": {"a": 8.092}, "sites": [["Ba", "1a", 0, 0, 0], ["Sr", "1b", 0.5, 0.5, 0.5], ["Sr", "3c", 0, 0.5, 0.5], ["Sr", "3d", 0.5, 0, 0], ["Nb", "8g", 0.2509, 0.2509, 0.2509], ["O", "12i", 0, 0.2529, 0.2529], ["O", "12j", 0.5, 0.2508, 0.2508]], "relaxed_in": "r²SCAN", "before_relaxation": {"source": "a guess, made by putting other elements into another crystal's structure, and relaxing or resizing it with learned potentials", "space_group": "Pm-3m", "cell": {"a": 8.091}, "sites": [["Ba", "1a", 0, 0, 0], ["Sr", "1b", 0.5, 0.5, 0.5], ["Sr", "3c", 0, 0.5, 0.5], ["Sr", "3d", 0.5, 0, 0], ["Nb", "8g", 0.2507, 0.2507, 0.2507], ["O", "12i", 0, 0.2527, 0.2527], ["O", "12j", 0.5, 0.2506, 0.2506]]}}, "values": {"formation_energy_eV_per_atom": -3.095, "energy_above_hull_meV_per_atom": 3, "cohesive_energy_eV_per_atom": 6.45, "band_gap_eV": 0.0, "states_at_fermi_level_per_eV_per_atom": 0.25, "unenhanced_sommerfeld_coefficient_mJ_per_K2_per_mol_of_atoms": 0.6, "density_g_per_cm3": 5.89, "volume_Å3_per_atom": 13.24, "magnetic_order": "none", "dimensions_of_bonding": 3, "is_polar": false, "nearest_neighbours_Å": {"Nb–O": 2.02, "Sr–O": 2.83, "Ba–O": 2.89}, "neighbours": {"Ba": "12 O at 2.89 Å [BaO₁₂ cuboctahedron]", "Sr1, Sr2 and Sr3": "12 O at 2.83 to 2.87 Å [SrO₁₂ cuboctahedron]", "Nb": "6 O (3 at 2.02 and 3 at 2.03 Å) [NbO₆ octahedron]", "O1": "2 Nb at 2.03 Å (179° apart), 3 Sr (1 at 2.83 and 2 at 2.86 Å) and 1 Ba at 2.89 Å", "O2": "2 Nb at 2.02 Å (180° apart) and 4 Sr (1 at 2.85, 2 at 2.86 and 1 at 2.87 Å)"}, "shortest_distances_of_other_pairs_Å": {"Sr–Nb": 3.49, "Ba–Nb": 3.52}, "lowest_mixture_of_other_formulas": [{"formula": "SrNbO3", "space_group": "Pnma", "share_of_atoms": 0.875, "formation_energy_eV_per_atom": -3.095, "structure_is_from": "the Materials Project"}, {"formula": "BaNbO3", "space_group": "Pm-3m", "share_of_atoms": 0.125, "formation_energy_eV_per_atom": -3.116, "structure_is_from": "the Materials Project"}], "energy_above_that_mixture_meV_per_atom": 3}, "notes_on_the_results": {"notes": ["Through its 12 O, Ba shares faces with 6 Sr and 8 Nb, and corners with 12 Sr. Through its 12 O, Sr1 shares faces with 6 Sr and 8 Nb, and corners with 12 Sr. Through its 12 O, Sr2 shares faces with 6 Sr and 8 Nb, and corners with 4 Ba and 8 Sr. Through its 12 O, Sr3 shares faces with 2 Ba, 4 Sr and 8 Nb, and corners with 12 Sr. Through its 6 O, Nb shares faces with 1 Ba and 7 Sr, and corners with 6 Nb (Nb–O–Nb 179 to 180°).", "The relaxed crystal is itself among the listed phases, one built by analogy with a form of BaSr₇Ti₈O₂₄.", "Weak moments appear on a coarse mesh of k-points, but not on the finest."]}, "run_times": {"relaxation_and_ground_state": ["The learned potential PET-MAD, first guess at the structure, which DFT may not use (40 atoms): 12 s on 4 vCPUs (Intel Xeon).", "r²SCAN single point, 6 runs (40 atoms): from 30 s to 64 s (both of those: 32 k-points, spin-polarised, light settings) on 4 vCPUs (Intel Xeon), summing to 4.0 min.", "r²SCAN single point, 6 runs (spin-polarised): from 17 s (80 atoms, 16 k-points, light settings) to 67 s (40 atoms, 256 k-points) on 16 vCPUs, summing to 3.6 min.", "r²SCAN relaxation (40 atoms, 5×5×5 k-mesh, spin-polarised, 4 steps): 46 s on 16 vCPUs (Intel Xeon).", "r²SCAN single point with band energies (40 atoms, 5×5×5 k-mesh, bands at 36 k-points): 54 s on 16 vCPUs (Intel Xeon).", "Together these used 1.7 vCPU-hours."]}}